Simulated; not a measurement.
{"material": "amorphous Zr₅₈Hf₄₂ oxide", "family": "amorphous high-κ oxides", "design": {"base": "Zr", "second": "Hf", "second_percent": 42, "third": null, "third_percent": 0, "fourth": null, "fourth_percent": 0, "nitrogen": 0}, "nominal_atomic_percent": {"Hf": 14.0, "O": 66.67, "Zr": 19.33}, "method": "One cell of this glass, which learned potentials quenched from the melt and DFT then relaxed. One cell's values scatter about the glass's. Springs kept the hot anions from pairing. So fast a quench leaves more disorder than a real glass has, and the composition may really crystallise or unmix. VASP then calculated the cells in r²SCAN+rVV10 at one k-point, without spin. A cell counts as relaxed if no force is over 0.15 eV/Å. A learned potential proposes how the ions follow a strain or a field, and directions in which it slides are pinned. That can leave one cell's modulus a fifth too high. The moduli are Voigt's averages, an upper bound. Neighbours are counted within 1.32 times the cation's usual distance to its three nearest anions, and their means are over the cations. The mean bond length averages each kind of bond's median. The formation energy is from the elements' crystals and molecules, whose runs had their own cutoff and k-meshes, with no correction. The electrons' responses are plain r²SCAN's. The spectrum is of independent electrons on a finer mesh, with the empty bands raised by HSE06's shift. Tauc's line is fitted where α is 30,000 to 200,000 per cm, and no gap is given where it ends well below the cells' lowest transitions. The index is at 633 nm, from ε∞ in a finite field, with that spectrum's dispersion.", "check_against_measurements": {"summary": "Against measurements on dense films and bulk glasses of oxides and oxynitrides, this method's mean error, and its root-mean-square error in a change, were: density 1% low and 5% (45 cases); Young's modulus 18% low and 21% (29 cases); index 1% high and 3% (34 cases); dielectric constant κ 3% low and 37% (76 cases); Tauc gap 13% low and 23% (31 cases, and 1 with no value). Over amorphous materials of all sorts, they were 1% high and 2% for 50 bond lengths, and 1% high and 13% for 53 coordination numbers. No formation energy or thermal conductivity was compared.", "properties": {"density": {"bar": "met", "least_change_taken_as_resolved": "12%"}, "Young's modulus": {"bar": "missed, with an error in a change of 21% (23% among films), against a bar of 11% and 64% for predicting no change", "least_change_taken_as_resolved": "26%"}, "refractive index": {"bar": "missed, with an error in a change of 4.1% among films, against a bar of 3.5% and 19% for predicting no change", "least_change_taken_as_resolved": "7%"}, "dielectric constant κ": {"bar": "missed, with an error in a change of 37% (45% among films), against a bar of 15% and 90% for predicting no change", "least_change_taken_as_resolved": "57%"}, "Tauc gap": {"bar": "missed, with an error in a change of 23%, against a bar of 9% and 39% for predicting no change", "least_change_taken_as_resolved": "26%"}, "mean bond length": {"bar": "missed, with an error in a change of 2.7% among films, against a bar of 2% and 22% for predicting no change", "least_change_taken_as_resolved": "4%"}, "mean coordination number": {"bar": "missed, with an error in a change of 13% (15% among films), against a bar of 10% and 69% for predicting no change", "least_change_taken_as_resolved": "17%"}}}, "known_limit": "In the comparison with measurements, five of nine films with much La or Zr had a calculated κ of 1.6 to 1.8 times the measured one, though two of LaLuO₃ had a third too little. So a rise in κ that comes from adding either may not be real.", "atoms_in_the_cell": {"Hf": 14, "O": 68, "Zr": 20}, "density_g_per_cm3": 7.287, "youngs_modulus_gpa": 148.215, "mean_coordination": 6.912, "mean_bond_length_angstrom": 2.151, "formation_energy_ev_per_atom": -3.686, "static_dielectric_constant": 24.175, "refractive_index": 2.181, "tauc_gap_ev": 5.054, "bulk_modulus_gpa": 153.545, "shear_modulus_gpa": 55.34, "electronic_dielectric_constant": 4.601, "hse06_gap_between_levels_at_gamma_ev": 4.788, "failures": [], "structure_from_the_learned_potential": {"cubic_cell_side_angstrom": 10.769, "positions_angstrom": {"Hf": [[9.361, 7.468, 4.615], [4.044, 3.753, 5.21], [2.199, 3.449, 1.992], [3.703, 6.685, 6.837], [1.092, 9.361, 6.618], [1.021, 1.806, 7.005], [0.324, 10.304, 3.872], [4.114, 2.922, 10.172], [3.083, 1.023, 4.132], [10.43, 7.999, 1.109], [9.148, 2.049, 1.815], [9.605, 0.057, 9.729], [1.742, 6.794, 4.014], [4.098, 0.703, 7.292]], "O": [[0.157, 0.418, 5.829], [2.414, 2.272, 8.704], [2.165, 10.157, 4.879], [1.511, 1.02, 2.803], [5.151, 5.201, 6.304], [7.713, 3.613, 8.766], [4.8, 7.858, 5.389], [1.913, 7.455, 6.187], [2.358, 4.155, 10.554], [7.625, 0.461, 9.246], [3.706, 10.481, 2.657], [7.383, 7.605, 5.232], [2.186, 5.42, 2.434], [4.941, 4.959, 3.632], [5.729, 2.029, 0.664], [10.715, 6.901, 2.808], [7.706, 8.554, 7.728], [5.111, 1.377, 9.016], [3.918, 10.03, 10.691], [9.385, 8.787, 10.296], [6.307, 8.501, 10.486], [9.9, 7.187, 6.514], [4.875, 2.265, 3.841], [2.623, 1.85, 0.617], [2.861, 7.611, 8.549], [3.843, 6.738, 0.03], [5.804, 7.423, 2.551], [0.264, 6.48, 8.513], [9.436, 2.228, 10.571], [2.875, 2.08, 6.044], [5.394, 7.038, 8.078], [2.574, 3.109, 3.865], [8.152, 3.807, 1.516], [0.562, 0.393, 0.011], [7.336, 1.581, 2.987], [6.076, 9.983, 1.914], [9.16, 9.451, 4.351], [0.007, 3.586, 6.577], [5.355, 2.483, 6.534], [0.195, 3.416, 1.477], [10.43, 9.51, 8.097], [4.735, 9.568, 7.855], [6.561, 0.263, 6.788], [2.228, 10.693, 7.521], [8.233, 0.231, 0.849], [6.966, 3.726, 4.363], [6.58, 10.014, 4.412], [10.576, 1.465, 8.525], [9.249, 6.046, 0.851], [4.201, 3.866, 1.432], [9.636, 3.232, 3.641], [8.085, 2.118, 6.195], [2.461, 5.205, 7.756], [0.842, 9.368, 2.018], [3.296, 7.662, 3.062], [0.001, 5.547, 4.736], [7.749, 5.167, 6.424], [5.095, 4.258, 9.127], [7.913, 6.165, 9.435], [8.448, 8.272, 2.057], [1.121, 7.249, 0.158], [8.359, 5.793, 3.701], [6.21, 5.39, 1.203], [10.722, 4.28, 9.591], [4.553, 0.139, 5.343], [2.744, 5.405, 5.257], [9.698, 0.534, 2.894], [0.507, 8.407, 4.629]], "Zr": [[6.41, 1.379, 4.953], [8.908, 4.35, 10.262], [6.954, 1.871, 7.999], [6.202, 0.102, 0.123], [9.897, 5.01, 2.621], [4.436, 8.377, 9.564], [6.296, 9.026, 6.473], [8.895, 3.735, 5.428], [7.225, 7.118, 0.867], [6.119, 3.422, 2.329], [4.869, 9.032, 3.47], [1.979, 6.006, 9.676], [4.225, 6.074, 1.891], [0.715, 5.584, 6.74], [2.273, 10.639, 1.131], [6.483, 5.303, 8.127], [9.329, 7.758, 8.435], [7.952, 10.14, 2.823], [0.864, 2.5, 10.091], [6.51, 5.847, 4.755]]}}, "structure_relaxed_by_dft": {"cubic_cell_side_angstrom": 10.723, "positions_angstrom": {"Hf": [[9.336, 7.494, 4.545], [4.043, 3.741, 5.202], [2.204, 3.393, 1.987], [3.696, 6.665, 6.818], [0.955, 9.261, 6.573], [1.019, 1.764, 6.961], [0.343, 10.299, 3.844], [4.131, 2.843, 10.141], [3.081, 1.024, 4.112], [10.382, 7.988, 1.097], [9.107, 2.063, 1.796], [9.52, 0.109, 9.683], [1.763, 6.772, 3.962], [4.04, 0.595, 7.258]], "O": [[0.086, 0.396, 5.816], [2.419, 2.238, 8.638], [2.129, 10.157, 4.883], [1.53, 1.07, 2.766], [5.175, 5.189, 6.272], [7.925, 3.651, 8.573], [4.86, 7.756, 5.367], [1.929, 7.432, 6.114], [2.429, 4.094, 10.492], [7.549, 0.56, 9.21], [3.673, 10.422, 2.634], [7.402, 7.65, 5.194], [2.189, 5.38, 2.413], [4.9, 4.923, 3.611], [5.711, 1.986, 0.681], [10.719, 6.854, 2.755], [7.578, 8.443, 7.739], [4.979, 1.194, 9.053], [3.86, 9.919, 10.658], [9.261, 8.768, 10.283], [6.239, 8.459, 10.47], [9.988, 7.485, 6.464], [4.872, 2.243, 3.837], [2.648, 1.809, 0.588], [2.75, 7.547, 8.513], [3.76, 6.633, 0.025], [5.83, 7.333, 2.644], [0.158, 6.394, 8.432], [9.392, 2.266, 10.506], [2.86, 2.021, 6.006], [5.269, 6.832, 8.213], [2.58, 3.112, 3.865], [8.121, 3.83, 1.497], [0.516, 0.412, 0.038], [7.329, 1.594, 2.996], [6.051, 9.902, 1.943], [9.159, 9.485, 4.342], [0.03, 3.575, 6.528], [5.255, 2.452, 6.509], [0.196, 3.402, 1.497], [10.323, 9.538, 8.142], [4.643, 9.371, 7.752], [6.411, 0.313, 6.865], [2.151, 10.589, 7.484], [8.166, 0.257, 0.833], [6.924, 3.759, 4.379], [6.617, 10.023, 4.439], [10.542, 1.49, 8.495], [9.229, 6.055, 0.833], [4.205, 3.817, 1.428], [9.567, 3.229, 3.66], [7.974, 2.135, 6.236], [2.455, 5.16, 7.717], [0.858, 9.327, 2.011], [3.316, 7.641, 3.047], [10.648, 5.581, 4.741], [7.805, 5.285, 6.368], [5.414, 3.827, 8.937], [7.888, 6.159, 9.414], [8.445, 8.243, 2.115], [1.096, 7.303, 0.064], [8.291, 5.834, 3.62], [6.171, 5.381, 1.158], [0.081, 4.318, 9.64], [4.531, 0.052, 5.285], [2.734, 5.385, 5.235], [9.705, 0.53, 2.792], [0.546, 8.387, 4.522]], "Zr": [[6.389, 1.38, 4.987], [8.93, 4.349, 10.197], [6.759, 2.021, 8.056], [6.16, 0.061, 0.094], [9.834, 4.992, 2.618], [4.342, 8.261, 9.541], [6.29, 9.041, 6.42], [8.835, 3.725, 5.457], [7.218, 7.1, 0.881], [6.109, 3.402, 2.34], [4.864, 9.027, 3.469], [1.877, 5.913, 9.635], [4.22, 6.027, 1.885], [0.718, 5.578, 6.679], [2.255, 10.562, 1.104], [6.554, 5.289, 8.043], [9.266, 7.76, 8.424], [7.937, 10.139, 2.82], [0.901, 2.46, 10.039], [6.455, 5.933, 4.669]]}}, "run_times": ["melt and quench on the learned potential PET-MAD-S 1.6 (with VASP's single points, to correct its pressure), 6 runs (99 to 102 atoms): 5,641 to 10,044 s each on 4 vCPUs (AMD EPYC, Intel Xeon).", "r²SCAN+rVV10 relaxation in VASP, 6 runs (99 to 102 atoms): 300 to 795 s each on 16 vCPUs (AMD EPYC, Intel Xeon).", "r²SCAN response to a field in VASP, 4 runs (99 to 102 atoms): 1,273 to 2,309 s each on 16 vCPUs (AMD EPYC).", "r²SCAN+rVV10 force constants in VASP, 4 runs (99 to 102 atoms): 419 to 910 s each on 16 vCPUs (AMD EPYC, Intel Xeon).", "r²SCAN+rVV10 elastic constants in VASP, 6 runs (99 to 102 atoms): 791 to 1,302 s each on 16 vCPUs (AMD EPYC, Intel Xeon).", "HSE06 levels in VASP, 4 runs (99 to 102 atoms): 243 to 324 s each on 16 vCPUs (AMD EPYC).", "r²SCAN optical spectrum in VASP, 4 runs (99 to 102 atoms): 589 to 1,066 s each on 16 vCPUs (AMD EPYC, Intel Xeon)."]}